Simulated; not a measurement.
{"formula": "SrFe3(P2O7)2", "space_group": "P2_1/c", "property": "a calculation that gave no result", "of": {"calculation": "the dielectric response"}, "method": {"name": "the dielectric response, for the crystal as relaxed in r²SCAN+U (U = 2.5 eV on Fe)", "program": "dft"}, "notes": ["Perturbation theory here doesn't take r²SCAN+U with spin. So this calculation moves atoms for the vibrations and the Born charges, and takes the electronic permittivity from HSE06, or failing that from PBEsol. It also repeats the whole in PBEsol, for comparison.", "The remaining notes are on the crystal's structure and ground state.", "In our tests on oxides, the gap in r²SCAN with a U missed measured ones by 0.5 eV on average, and was about as often too wide as too narrow.", "r²SCAN+U can choose the wrong magnetic order, or give one to a crystal that really has none."], "structure": {"cell": {"a": 7.569, "b": 7.756, "c": 9.605, "beta": 112.14}, "sites": [["Sr", "2a", 0, 0, 0], ["Fe", "2b", 0.5, 0, 0], ["Fe", "4e", 0.3104, 0.1236, 0.4715], ["P", "4e", 0.1026, 0.0544, 0.7033], ["P", "4e", 0.3875, 0.7048, 0.1932], ["O", "4e", 0.0971, 0.5108, 0.8049], ["O", "4e", 0.1171, 0.1789, 0.5876], ["O", "4e", 0.184, 0.6302, 0.1794], ["O", "4e", 0.2245, 0.1116, 0.865], ["O", "4e", 0.3416, 0.6246, 0.6099], ["O", "4e", 0.4713, 0.578, 0.1141], ["O", "4e", 0.5002, 0.7163, 0.3618]], "relaxed_in": "r²SCAN+U (U = 2.5 eV on Fe)", "starting_structure": "a calculated one from the Materials Project"}, "ground_state": {"method": "r²SCAN+U", "program": "dft", "energy_above_hull_meV_per_atom": 0, "magnetic_order": "antiferromagnetic"}, "notes_on_the_results": {"notes": ["It was stopped before it finished."]}, "run_times": {"this_calculation": ["r²SCAN+U finite-difference Γ-point phonons with their ground state, unfinished (44 atoms, 3×3×3 k-mesh, spin-polarised): 5.0 h on 16 vCPUs (AMD EPYC)."]}}